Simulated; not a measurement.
{"formula": "Sb2S3", "space_group": "P-1", "property": "self-trapping of a carrier as a small polaron", "of": {"carrier": "electron"}, "method": {"name": "r²SCAN+rVV10 supercell at one k-point, searched from several distortions in PBEsol, with the carrier's self-interaction avoided by taking its energy from an orbital of the distorted, neutral cell and its forces from a run with a twentieth of it, and corrected for the cell's size", "program": "VASP 6.6.1, with our DFT code for the permittivities, and pydefect 0.10.1 for the correction", "known_error": "In 34 cases in oxides and halides, of which only three were free holes, it agreed with measurement on whether a carrier traps itself."}, "notes": ["A starting distortion around a single atom was calculated for Sb, and for no other element. A lower state may have been missed, since the starting structures covered three of the four sites of Sb.", "Only a few of the crystal's bonds and sites were distorted, so a trap elsewhere isn't ruled out.", "The values leave out spin–orbit coupling.", "The remaining notes are on the crystal's structure and ground state.", "The gap in r²SCAN+rVV10 is typically 20 to 30% too narrow, by our tests."], "caution": "Some of these results are doubtful; see the notes after them.", "structure": {"cell": {"a": 6.211, "b": 8.804, "c": 10.501, "alpha": 100.19, "beta": 97.85, "gamma": 89.09}, "sites": [["Sb", "2i", 0.0624, 0.1378, 0.1507], ["Sb", "2i", 0.1632, 0.8184, 0.3454], ["Sb", "2i", 0.42, 0.6965, 0.6632], ["Sb", "2i", 0.3882, 0.3664, 0.8343], ["S", "2i", 0.0593, 0.0904, 0.3766], ["S", "2i", 0.0383, 0.27, 0.8752], ["S", "2i", 0.2321, 0.394, 0.2366], ["S", "2i", 0.2777, 0.4308, 0.6141], ["S", "2i", 0.3106, 0.7678, 0.8841], ["S", "2i", 0.4879, 0.892, 0.2608]], "relaxed_in": "r²SCAN+rVV10", "starting_structure": "a guess, made by putting other elements into another crystal's structure, and relaxing or resizing it with learned potentials"}, "values": {"trapping_energy_eV": 0.0}, "ground_state": {"method": "r²SCAN+rVV10", "program": "our DFT code", "energy_above_hull_meV_per_atom": 39, "magnetic_order": "none"}, "notes_on_the_results": {"notes": ["The supercell has 60 atoms, and its images lie 10.9 Å apart. In that cell, at one mean-value k-point, away from Γ, VASP relaxed five starting distortions with PBEsol, and then with r²SCAN+rVV10 the two lowest that stayed localised and the likeliest that didn't. In r²SCAN+rVV10, at that k-point, the undistorted cell's lowest empty orbital is 60% on Sb and 40% on S, counting only what lies within spheres about the atoms, which would miss much of it if it is s-like.", "No self-trapped electron was found. Held on and around one Sb (one with 3 S neighbours), it costs 0.03 eV more than a free electron at the conduction-band bottom, and is on the verge of spreading out. So the trapping energy is given as 0, though that cost is within this method's error. A large polaron, wider than the cell, isn't ruled out.", "The remaining notes are on the crystal's structure and ground state.", "The crystal lies 39 meV per atom above another structure of this formula, one from the Materials Project in space group Pnma, whose strongest bonds, judged by their lengths, form chains."]}, "run_times": {"this_property": ["Our DFT code, r²SCAN single point (20 atoms, 24 k-points): 18 s on 4 vCPUs (AMD EPYC).", "Our DFT code, r²SCAN single point (20 atoms, 72 k-points): 14 s on 16 vCPUs (AMD EPYC).", "Our DFT code, r²SCAN single point with band energies, 3 runs (20 atoms, 24 k-points): from 9 s (bands at 15 k-points) to 14 s (bands at 45 k-points) on 16 vCPUs (AMD EPYC), summing to 36 s.", "Our DFT code, r²SCAN DFPT Γ-point phonons, permittivity and Born charges with their ground state (20 atoms, 36 k-points, further k-points of its own for the field's response): 2.2 min on 16 vCPUs (AMD EPYC).", "pydefect, finite-size charge corrections, 5 runs: 3 to 5 s each on 4 vCPUs (AMD EPYC), summing to 20 s."]}}